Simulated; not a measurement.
{"formula": "BN", "space_group": "F-43m", "property": "the electronic and static permittivities, Born charges and optical vibrations at Γ", "method": {"name": "the dielectric response, starting from the crystal as relaxed in PBE+D3", "program": "our DFT code", "run_in": "PBE+D3", "as_run": ["Our DFT code calculated the response to a field and the vibrations at Γ by perturbation theory in PBE+D3, for the relaxed crystal."], "by_quantity": ["birefringence: PBE+D3, of the electrons alone, at long wavelengths; in size", "refractive index: PBE+D3, of the electrons alone, at long wavelengths"], "in_general": "Perturbation theory gives the electronic permittivity and, except in most magnets, the Born charges. Where it can't take the ground state's functional, another stands in. Harmonic vibrations give the ions' part. Against measurements, r²SCAN's electronic permittivity was typically 5% off (HSE06's 2%), at worst 31% high or 66% low, and the top frequency 3%. Across 120 crystals, r²SCAN's static permittivity was typically 4% off below 20, and 21% above. Our DFT code gives the electrons' response and force constants. A repeat uses VASP. Our own scripts take slopes where runs give only forces or Berry phases, impose symmetry and sum rules, find the modes, and apply Gonze and Lee's formulas."}, "notes": ["Our DFT code calculated the response to a field and the vibrations at Γ by perturbation theory in PBE+D3, for the relaxed crystal."], "values": {"electronic_permittivity": 4.6, "static_permittivity": 6.9, "refractive_index": 2.145, "birefringence": 0, "lowest_optical_vibration_at_Γ_in_cm⁻¹": 1046, "highest_vibration_at_Γ_without_the_longitudinal_shift_in_cm⁻¹": 1046, "highest_vibration_at_Γ_with_the_longitudinal_shift_in_cm⁻¹": 1280}, "structure": {"cell": {"a": 3.607}, "sites": [["B", "4a", 0, 0, 0], ["N", "4c", 0.25, 0.25, 0.25]], "relaxed_in": "PBE+D3", "starting_structure": "a measured one from the Crystallography Open Database"}, "notes_on_the_results": {"notes": ["Electronic permittivity ε∞, with the ions held: 4.60. Well below the gap and above the vibrations, the mean gives a refractive index of 2.145.", "Born charges in e, as means over directions: B +1.91, N −1.91.", "Static permittivity, with the ions free and the cell held: 6.88. The ions' part comes from the vibration at 1046 cm⁻¹, whose kinetic energy is 56% B and 44% N.", "Optical vibrations at Γ, without the longitudinal shift, in cm⁻¹: 1046* (×3). Those marked * are infrared-active. With the field that a long polar wave brings, the highest frequency in any direction is 1280 cm⁻¹."]}, "run_times": {"this_calculation": ["Our DFT code, PBE+D3 DFPT Γ-point phonons, permittivity and Born charges with their ground state (2 atoms, 9×9×9 k-mesh, 10×10×10 k-mesh for the field's response in a reduced basis): 4 s on 4 vCPUs (Intel Xeon)."]}}